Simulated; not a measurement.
{"formula": "Fe3IrPt4", "space_group": "Pmma", "property": "magnetic ground state among collinear orders", "method": {"name": "r²SCAN", "program": "dft", "known_error": "On metals of V to Ni other than oxides and halides in our tests, it told rightly whether a magnet has a net moment or is an antiferromagnet in 82 of 96, made strong magnets' net moments 14% too large on average, and gave moments to 13 of 22 that have no magnetic order. Its competing phases and elements may have used any of our builds. Put on one zero, their energies agreed within 0.13 meV per atom in nine of ten, but about one magnetic run in fifty ended in another state."}, "notes": ["The moments are spins alone, and a site's is that within a sphere whose radius is about 0.4 of its atom's shortest bond.", "A label such as Fe1 counts that element's sites, in the structure's order.", "The values with spin–orbit coupling rest on a further run, with no atom moved and the spins started along c. All the others leave it out.", "Moments that are too large can reverse the polarisation's sign, as they do in iron.", "r²SCAN puts the magnetic metals Cr, Fe and Co too low in energy beside many of their compounds, so one that has been made can seem unstable, most of all where that element is among its competing phases.", "In our tests r²SCAN made most magnetic metals' net moments too large, a few by over half. A weak moment can be several times too large, and even a large one may not be real."], "caution": "Some of these results are doubtful; see the notes after them.", "structure": {"cell": {"a": 8.869, "b": 5.41, "c": 4.718}, "sites": [["Fe", "2a", 0, 0, 0], ["Fe", "2e", 0.25, 0, 0.3293], ["Fe", "2f", 0.25, 0.5, 0.3224], ["Ir", "2b", 0, 0.5, 0], ["Pt", "4h", 0, 0.2487, 0.5], ["Pt", "4k", 0.25, 0.2517, 0.8373]], "relaxed_in": "r²SCAN", "starting_structure": "a calculated one from the Alexandria database"}, "values": {"magnetic_order": "ferromagnetic", "kind_of_order_is_decided_in_this_method": true, "net_moment_μB_per_formula_unit": 11.12, "magnetisation_T": 1.14, "site_moments_μB": {"Fe1": 3.25, "Fe2": 3.33, "Fe3": 3.34, "Ir": 0.39, "Pt1": 0.3, "Pt2": 0.33}, "spin_polarisation_at_fermi_level_percent": -12, "with_spin_orbit": {"sizes_of_spin_moments_μB": {"Fe": 3.3, "Ir": 0.35, "Pt": 0.31}, "net_spin_moment_μB_per_formula_unit": 11.06}, "without_it_on_the_same_k_points": {"sizes_of_spin_moments_μB": {"Fe": 3.32, "Ir": 0.36, "Pt": 0.31}, "net_spin_moment_μB_per_formula_unit": 11.11}, "list_of_orders": [{"order": "parallel spins", "energy_meV_per_magnetic_atom": 0}, {"order": "spins opposed in none of the Fe2–Fe3 pairs at 2.71 Å, none of the Fe1–Fe2 pairs at 2.71 Å, all at 3.86 Å and all of the Fe3–Fe3 pairs at 4.74 Å", "energy_meV_per_magnetic_atom": 71}, {"order": "spins opposed in half of the Fe2–Fe3 pairs at 2.71 Å, none of the Fe1–Fe2 pairs at 2.71 Å, none at 3.86 Å and all of the Fe3–Fe3 pairs at 4.74 Å", "energy_meV_per_magnetic_atom": 90}, {"order": "spins opposed in all of the Fe2–Fe3 pairs at 2.71 Å, all of the Fe1–Fe2 pairs at 2.71 Å, all at 3.86 Å and none of the Fe3–Fe3 pairs at 4.74 Å", "energy_meV_per_magnetic_atom": 148}]}, "ground_state": {"method": "r²SCAN", "program": "dft", "energy_above_hull_meV_per_atom": 45}, "notes_on_the_results": {"notes": ["By their coarse meshes of k-points, the list's energies can be several meV off.", "The polarisation is averaged over about 0.1 eV, and is negative since it favours the minority spin.", "This is the lowest state found from 26 collinear starts. The list's distances and energies, per Fe, are from rougher runs with fewer k-points, on the structure relaxed from parallel spins. With the two compared states relaxed and with the full k-points, the best other state lies 68 meV per Fe higher. The list leaves out further states, from +93 up."]}}